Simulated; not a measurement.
{"formula": "LaVO4", "space_group": "I4_1/amd", "property": "point defect", "of": {"defect": "interstitial V"}, "method": {"name": "HSE06 supercell at one k-point, with the atoms held where r²SCAN left them after a search in PBEsol, and corrected for its size", "program": "VASP 6.6.1, with our DFT code for the band gap and the permittivities, and pydefect 0.10.1 for the correction", "known_error": "This sort of defect wasn't checked systematically, but donors' levels deeper than 0.1 eV were 0.3 eV from measured ones on average, and anion vacancies' 0.5 eV."}, "notes": ["Charges from +5 to −1 were calculated, in a supercell of 48 atoms whose images lie 9.9 Å apart. There, at one mean-value k-point, away from Γ, VASP relaxed 26 defect structures with PBEsol, and then, with r²SCAN, the best at each charge that the defect held. A relaxation stops, often at its first step in the second functional, once it is predicted to gain under 4 meV more in the first or 8 meV in the second, and that gain is counted. One that runs out of steps may have up to 50 meV left. The size correction (after Kumagai and Oba) uses a static permittivity of 10.5 to 14.9 by axis.", "VASP then ran HSE06 on six of the defect's structures and on the perfect cell, with the atoms held. Those are the states that were stable in r²SCAN or might become so, and the hybrid hasn't tested any other charge. The valence-band top is the perfect cell's highest level, moved by r²SCAN's step from its k-point to the true top, and the gap of 4.6 eV is HSE06's by our DFT code.", "Where V has a partly filled d or f shell, its levels are less sure, since its structures and spins are r²SCAN's, and a hybrid too can misplace such a shell.", "Only its likeliest places were calculated, so a lower one may have been missed. Only the nearest neighbours are listed, so longer bonds may be left out.", "The remaining notes are on the crystal's structure and ground state.", "In our tests on thirteen oxides of pentavalent V, the gap in r²SCAN was from 13% narrower than the measured one to 30% wider, and more often wider."], "caution": "Some of these results are doubtful; see the notes after them.", "structure": {"origin_choice": 2, "cell": {"a": 7.468, "c": 6.543}, "sites": [["La", "4a", 0, 0.75, 0.125], ["V", "4b", 0, 0.25, 0.375], ["O", "16h", 0, 0.0731, 0.2088]], "relaxed_in": "r²SCAN", "starting_structure": "a calculated one from the Materials Project"}, "values": {"host_band_gap_eV": 4.58, "stable_charges": null, "transition_levels": [{"charges": "+4/+3", "above_valence_band_eV": 1.62, "below_conduction_band_eV": 2.97}, {"charges": "+3/+2", "above_valence_band_eV": 1.79, "below_conduction_band_eV": 2.8}, {"charges": "+2/0", "above_valence_band_eV": null, "below_conduction_band_eV": null}]}, "ground_state": {"method": "r²SCAN", "program": "our DFT code", "energy_above_hull_meV_per_atom": 0, "magnetic_order": "none"}, "notes_on_the_results": {"notes": ["The study in r²SCAN has these doubts. The closed shell at a charge of +1 came out unstable beside a stable open one, from whose structure it wasn't started. So a lower form or spin of it may have been missed, and its energy and levels aren't settled. The hybrid ran only on its structures, so a level beside a charge of +1 isn't settled here either.", "As the Fermi level rises through the gap, the defect's charge seems to go from +4 to +3, then +2, then 0. (+4/+3) lies 1.62 eV above the valence-band top and 2.97 eV below the conduction-band bottom. (+3/+2) lies 1.79 eV above the valence-band top and 2.80 eV below the conduction-band bottom. (+2/0) isn't settled, and came out 3.37 eV above the valence-band top and 1.21 eV below the conduction-band bottom. It takes more than one electron at once (negative U), and there the charge +1 lies 1.04 eV higher. No negative state was found to be stable in the gap.", "Counting from the valence-band top, the study from r²SCAN's energies, in the same gap, has (+5/+4) at 0.41 eV; (+4/+2) at 1.76 eV; (+2/0) at 3.69 eV. Not all of that study's levels are settled.", "At a charge of +3, with two unpaired electrons and 92% of the atoms' spin on one V, it has 4 O at 1.88 to 1.94 Å. At a charge of +2, with three unpaired electrons and 84% of the atoms' spin on one V, it has 6 O at 2.05 to 2.13 Å. At a charge of +4, with one unpaired electron and 91% of the atoms' spin on one V, it has 6 O at 1.88 to 2.14 Å. At a charge of 0, with one unpaired electron and 55% of the atoms' spin on one V, it has 6 O at 2.05 to 2.22 Å.", "At a charge of +5, HSE06 leaves a force of 1.0 eV/Å, net of any in the perfect cell, on an atom of a localised state that misses being stable by 0.03 eV, so that state might gain up to some tenths of an eV by relaxing.", "The charge +3 is stable by only 0.08 eV, which is within this method's error, so it may not be stable at all. In such a compound of V, HSE06's gap may be too wide as well as too narrow, and the levels' depths err with it."]}, "run_times": {"this_property": ["Our DFT code, r²SCAN single point (12 atoms, 45 k-points): 4 s on 4 vCPUs (AMD EPYC).", "Our DFT code, HSE06 single point with band energies (12 atoms, 3×3×3 k-mesh, bands at 1 k-point): 13 s on 16 vCPUs (AMD EPYC).", "Our DFT code, r²SCAN single point with band energies (12 atoms, 5×5×5 k-mesh, bands at 4 k-points): 5 s on 4 vCPUs (AMD EPYC).", "Our DFT code, r²SCAN DFPT Γ-point phonons, permittivity and Born charges with their ground state (12 atoms, 45 k-points, 45-point k-mesh for the density and further k-points of its own for the field's response): 10 s on 16 vCPUs (AMD EPYC).", "pydefect, finite-size charge corrections, 36 runs: 2 to 3 s each on 4 vCPUs, summing to 78 s.", "Its runs, timed or not, include those on the perfect crystal, and the semilocal search for the defect's structures."]}}